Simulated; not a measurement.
{"property": "capture of carriers at a defect's level", "host": "monoclinic HfO₂", "formula": "HfO2", "space_group": "P2_1/c", "defect": "S on a site of O next to a vacancy of O", "symbol": "S_O–v_O", "level": "(+2/+1)", "lies_on": "site 2 of O's 2 kinds (3 Hf at a mean 2.08 Å in the crystal) and site 2 of O's 2 kinds (3 Hf at a mean 2.08 Å in the crystal)", "series": ["Capture at the levels of S_O–v_O in monoclinic HfO₂", "Capture at the (+2/+1) level of S_O in monoclinic HfO₂, alone and with a neighbouring defect", "Capture at the (+2/+1) level of v_O in monoclinic HfO₂, alone and with a neighbouring defect"], "method": "Every value is calculated by DFT, and not measured, in our plane-wave PAW DFT code. Each is under its method's name: the screened hybrid HSE06; DD-r²SCAN, which is r²SCAN with a share of 1/ε∞ = 0.22 of unscreened exact exchange; the middle-range hybrid HISS; or plain r²SCAN, whose gap is too narrow. The cell has 144 sites, on r²SCAN's lattice, with one mean-value k-point and smooth cutoffs centred on 510 eV (HSE06 and HISS) and 540 eV (DD-r²SCAN and r²SCAN). Each charge's start came from a search of many sites, shapes and spins in r²SCAN and HSE06, on an earlier build. HSE06 relaxed those starts. To find two states that a downhill path joins, one charge's structure is then given the other charge and relaxed. Each method relaxed both states at those spins, and followed each along the line through the minima, with closed shells kept unpolarised. Lower electronic states were searched for at both minima's structures, and not at the other points. The points take a looser SCF tolerance than the default, which moved a test's energy by under 0.2 meV. Where the carrier leaves its orbital on the defect, the difference of the two curves is extended as a straight line. Levels have Kumagai and Oba's correction (Phys. Rev. B 89, 195205), and count from that method's own band edges. The ions beyond the cell are added, as a second vibration that a point charge displaces, to the relaxation energies, Huang–Rhys factors, light, barriers and cross-sections. Cross-sections follow Alkauskas, Yan and Van de Walle (Phys. Rev. B 90, 075202), on each method's anharmonic curves. All take HSE06's electron–phonon coupling with the bands within 26 meV of the edge, uncorrected for the cell's charge, and a point charge's Sommerfeld factor at HSE06's harmonic mean mass. That analysis is by our own code. There is no spin–orbit coupling, dispersion term, vibrational entropy or narrowing of the gap by vibrations.", "lab_check": {"result": "This kind missed most of the marks that were set before it was compared with measurements. Only its levels passed. The figures are HSE06's, mostly for Si, Ge and GaN, and no gate oxide or silicon nitride was checked.", "levels": "Passed in HSE06 and DD-r²SCAN, and missed in the other two. 55 of 57 were found, and missed by 0.13 eV on average (10% of the gap), and by up to 0.67. DD-r²SCAN's missed by 0.13, HISS's by 0.18 and r²SCAN's by 0.28. Differences within a host missed by 0.14 eV, which is 90% of their mean size, though those over 0.2 eV had the right sign in 93% of pairs. The only three in oxides (Ga₂O₃ and ZnO) were all about 0.4 eV too shallow (34 to 71% of their depth). HSE06's gaps of GaN and AlN are 8% too narrow, and the other hybrids' 5 to 16% too wide. Oxides' gaps may be further off.", "relaxation_energies": "Missed. 20 were too large by 0.17 eV on average (53% of the measured mean), as an offset and not a factor, and the other hybrids' were larger still. In GaN about 0.07 eV of that comes from how the measured ones are defined. Changes within a host were good to 28%, and those over 0.1 eV had the right sign in 96% of pairs. Ten phonon energies were 37% too low, largely as they leave out the ions beyond the cell.", "light": "Missed. All 16 energies were too low, by 0.45 eV on average (17%; DD-r²SCAN's missed by 12% and HISS's by 11%) and by up to 1.3 in ZnO, though changes over 0.2 eV within a host all had the right sign. Ten widths in GaN were within 11% on average, but their order was unreliable.", "cross_sections": "Missed badly. 30 of 44 got a value. The 16 that release under three times their relaxation energy were off by a median factor of 10, and by up to 10⁵. The other 14 were off by a median factor of about 6,000, and by up to 10¹⁰ or more, nearly all too low, as were all 7 at attractive centres.", "barriers": "Missed. The cross-sections' own had a value for only 11, which missed by 0.02 eV on average, or as much as their size. Of the 16 classical barriers on the curves, 8 were under 0.1 eV, and the rest were 0.12 to 2.3 eV. So a high barrier or a small cross-section here doesn't show that the real capture is slow."}, "known_error": "A random sample, of 69 levels of 25 defects, was repeated in HSE06 in a cell about twice as large, at one k-point. In gaps over 2 eV the levels moved by 0.3% of the gap on average, the relaxation energies by 1.5% of their mean and the barriers by 5% of theirs. In narrower gaps those were 1.3%, 7% and 27%, the last mostly in a few cases. Cross-sections typically moved under twofold, but at worst by over 10⁵ (in Ge). By the later, fuller set of those repeats, about one in nine distances between the minima, and one in seven Huang–Rhys factors, moved by 10% or more. Searching 26 crossings in all coordinates changed their barriers by about 20% of their mean, and lowered 5 by over 0.1 eV. In a small cell, VASP's HSE06 repeated 172 sums of the two relaxation energies to 0.3% of their mean in the wider gaps, and to 0.5% in the narrower. In one more it ended in another electronic state, and was 55% higher. A barrier that rests on an extended curve is rough. Searching 61 defects again, with three times the random moves, found a lower state at 7 of their 183 stable charges (4%).", "definitions": "Q is the mass-weighted distance along the straight line from the higher charge's minimum (x = 0) to the lower's (x = 1). A charge's relaxation energy is its energy at the other's structure above its own minimum. Its phonon energy is from the cell's curvature along Q about that minimum, and its Huang–Rhys factor counts the phonons in its relaxation. A barrier on the curves is the least classical energy at which the two states meet, with the carrier at its band's edge. Tunnelling or a crossing off the line can make a real activation energy far lower, and a repulsive centre's field adds to it. Marcus's is (released − λ)²/4λ, for the mean relaxation energy λ, where the two are within twofold. A capture is inverted if it releases more than the final charge's relaxation energy. Light's energies are vertical ones, between the level and that band's edge. They're given where they lie in the gap and both charges keep the carrier on the defect, and don't show that it glows. A width is at half height, for a Gaussian. It takes one vibration along the line for all those in the cell, and so is narrower than they would give wherever soft and stiff ones both take part. A cross-section is for direct capture by many phonons alone, into one final structure, and is the coefficient over √(3kT/m), with the density-of-states mass. It leaves out capture through excited or hydrogen-like states, other vibrations, Auger capture and light, so a real one can be far larger. The carrier is taken to be in its band, though many oxides trap holes by themselves. A host's atom between the sites, with an empty site beside it, has sometimes just swung aside by about 1 Å, with its bonds whole. A small v is a vacancy.", "notes_with_values_in_HSE06_unless_they_name_another_method": ["In this host HSE06 traps a hole with no defect, about 0.11 eV from its band's edge. So a defect binds one only by as much as its level is deeper than that.", "Some of these results are doubtful; see the notes after them."], "band_gap_eV": {"HSE06": 5.72, "DD-r²SCAN": 6.58, "HISS": 6.58, "r²SCAN": 4.59}, "level_above_valence_band_eV": {"HSE06": 4.35, "DD-r²SCAN": 4.81, "HISS": 5.01, "r²SCAN": 3.55}, "distance_between_the_minima_u½Å": {"HSE06": 4.16, "DD-r²SCAN": 4.2, "HISS": 4.18, "r²SCAN": 4.1}, "longest_move_of_an_atom_Å": {"HSE06": 0.29, "DD-r²SCAN": 0.3, "HISS": 0.29, "r²SCAN": 0.29}, "part_of_each_relaxation_energy_from_ions_beyond_the_cell_eV": 0.28, "states": [{"charge": 2, "net_spin_μB": 0, "structure_in_HSE06": "One S lies between the sites, with 4 Hf at 2.43 to 2.70 Å and 6 O at 2.64 to 3.14 Å. A 3-fold site of O is empty, 1.36 Å from the S. A 3-fold site of O is empty, 1.67 Å from the S. The two empty sites are 2.79 Å apart.", "relaxation_energy_eV": {"HSE06": 1.19, "DD-r²SCAN": 1.24, "HISS": 1.28, "r²SCAN": 1.12}, "phonon_energy_meV": {"HSE06": 21, "DD-r²SCAN": 21, "HISS": 22, "r²SCAN": 21}, "Huang_Rhys_factor": {"HSE06": 46.0, "DD-r²SCAN": 48.0, "HISS": 49.0, "r²SCAN": 44.0}}, {"charge": 1, "net_spin_μB": 1, "structure_in_HSE06": "One S lies between the sites, with 4 Hf at 2.44 to 2.63 Å and 6 O at 2.61 to 3.05 Å. A 3-fold site of O is empty, 1.15 Å from the S. A 3-fold site of O is empty, 1.95 Å from the S. The two empty sites are 2.79 Å apart.", "relaxation_energy_eV": {"HSE06": 0.96, "DD-r²SCAN": 1.04, "HISS": 1.07, "r²SCAN": 0.87}, "phonon_energy_meV": {"HSE06": 20, "DD-r²SCAN": 21, "HISS": 21, "r²SCAN": 19}, "Huang_Rhys_factor": {"HSE06": 37.0, "DD-r²SCAN": 40.0, "HISS": 41.0, "r²SCAN": 34.0}}], "electron_capture": {"reaction": "S_O–v_O(+2) + e⁻ → S_O–v_O(+1)", "centre": "attractive", "energy_released_eV": {"HSE06": 1.37, "DD-r²SCAN": 1.77, "HISS": 1.57, "r²SCAN": 1.03}, "barrier_rests_on_an_extended_curve_in": "HSE06, DD-r²SCAN, HISS and r²SCAN", "barrier_on_the_curves_eV": {"HSE06": 0.06, "HISS": 0.09, "r²SCAN": 0.01}, "Marcus's_barrier_eV": {"HSE06": 0.02, "DD-r²SCAN": 0.09, "HISS": 0.03, "r²SCAN": 0.0}, "emitted_light_eV": {"HSE06": 0.4, "DD-r²SCAN": 0.74, "HISS": 0.5, "r²SCAN": 0.16}, "its_width_at_0_K_eV": {"DD-r²SCAN": 0.42}, "absorbed_light_that_frees_the_carrier_eV": {"HSE06": 2.55, "DD-r²SCAN": 3.02, "HISS": 2.85, "r²SCAN": 2.15}, "doubts_on_the_cross_section": "With the coupling at S_O–v_O(+2) instead, HSE06 gives 3e-15 cm². A value over 2.7e-14 cm² passes what s-wave scattering allows at 300 K, so it only shows that the capture is very fast.", "direct_multiphonon_cross_section_at_300_K_cm²": {"HSE06": 4.5e-14, "DD-r²SCAN": 2.2e-15, "HISS": 2.5e-14, "r²SCAN": 1.6e-13}, "its_range_among_the_hybrids_in_decades": 1.3, "in_HSE06": {"coupling_eV_per_u½Å": 0.013, "coupling_taken_at": "S_O–v_O(+1)", "Sommerfeld_factor_at_300_K": 21.0, "coefficient_at_300_K_cm³_per_s": 4.2e-07, "cross_section_cm²": {"150 K": 6.3e-14, "450 K": 4e-14}, "its_activation_energy_near_300_K_eV": -0.01}}, "hole_capture": {"reaction": "S_O–v_O(+1) + h⁺ → S_O–v_O(+2)", "centre": "repulsive", "energy_released_eV": {"HSE06": 4.35, "DD-r²SCAN": 4.81, "HISS": 5.01, "r²SCAN": 3.55}, "barrier_on_the_curves_eV": {"DD-r²SCAN": "over 2.5", "HISS": "over 2.5"}, "Marcus's_barrier_eV": {"HSE06": "over 2.5", "DD-r²SCAN": "over 2.5", "HISS": "over 2.5", "r²SCAN": 1.65}, "emitted_light_eV": {"HSE06": 3.17, "DD-r²SCAN": 3.56, "HISS": 3.72, "r²SCAN": 2.43}, "its_width_at_0_K_eV": {"HSE06": 0.49, "DD-r²SCAN": 0.5, "HISS": 0.51, "r²SCAN": 0.48}, "absorbed_light_that_frees_the_carrier_eV": {"HSE06": 5.32, "DD-r²SCAN": 5.84, "HISS": 6.08, "r²SCAN": 4.42}, "doubts_on_the_cross_section": "In HSE06 the capture releases over three times its relaxation energy, where one vibration gives far too little, and other routes usually take over.", "direct_multiphonon_cross_section_at_300_K_cm²": {"HSE06": "under 1e-24", "DD-r²SCAN": "under 1e-24", "HISS": "under 1e-24", "r²SCAN": "under 1e-24"}, "in_HSE06": {"coupling_eV_per_u½Å": 0.0071, "coupling_taken_at": "S_O–v_O(+2)", "Sommerfeld_factor_at_300_K": 0.0014}}, "agreement_between_methods": {"the_level_lies": {"in the gap's upper half": "HSE06, DD-r²SCAN, HISS and r²SCAN"}, "the_lower_barrier_on_the_curves_is": {"the electron's": "HSE06, DD-r²SCAN, HISS and r²SCAN"}, "the_electron's_capture_is": {"inverted": "HSE06, DD-r²SCAN, HISS and r²SCAN"}, "the_hole's_capture_is": {"inverted": "HSE06, DD-r²SCAN, HISS and r²SCAN"}, "range_of_λ_among_the_hybrids_as_percent_of_its_mean": 9}, "atoms_in_HSE06": {"orbital_that_takes_the_carrier": "By Löwdin's projections at x = 0.5 and one k-point, which can make like atoms differ, it has 30% on Hf3 (mostly d), 26% on Hf4 (mostly d) and 13% on Hf5 (mostly d), and 3% on the half of the atoms that is furthest from the defect.", "bonds_and_near_distances_that_change_most_Å_from_+2_to_+1": ["Hf5–Hf3 4.380 → 4.100", "Hf4–Hf3 3.594 → 3.384", "Hf4–Hf5 3.719 → 3.560", "Hf1–S1 2.704 → 2.558", "Hf3–O9 2.111 → 2.217", "Hf6–O2 2.153 → 2.075", "Hf2–S1 2.516 → 2.441", "Hf3–O10 2.078 → 2.150", "Hf4–O11 2.030 → 2.092"], "shortest_distances_between_a_vacancy's_neighbours_Å": ["Hf–Hf 3.59 → 3.38 (3.31 in the perfect crystal)", "Hf–Hf 3.49 → 3.49 (3.31 in the perfect crystal)", "Hf–Hf 3.72 → 3.56 (3.41 in the perfect crystal)", "Hf–Hf 3.70 → 3.70 (3.41 in the perfect crystal)", "Hf–Hf 4.18 → 4.25 (3.91 in the perfect crystal)", "Hf–Hf 4.38 → 4.10 (3.91 in the perfect crystal)"], "columns": "atom | place at x = 0, in Å from the defect's middle | move to x = 1, in Å | moments at x = 0 and 1, in μB | Bader charges likewise", "nearest_atoms": ["S1 | 0.13 0.30 0.24 | 0.05 -0.07 0.28 | 0.00 0.08 | -1.22 -1.26", "Hf1 | 1.54 -1.69 1.40 | 0.03 -0.02 0.01 | 0.00 0.01 | 2.71 2.69", "Hf2 | -1.56 1.05 1.95 | -0.03 0.02 0.04 | 0.00 0.02 | 2.71 2.69", "Hf3 | 2.05 1.42 -1.08 | -0.15 -0.07 -0.05 | 0.00 0.26 | 2.71 2.54", "Hf4 | -0.64 1.00 -3.43 | 0.05 -0.05 0.04 | 0.00 0.26 | 2.75 2.52", "Hf5 | -1.21 -1.48 -0.72 | 0.07 0.10 -0.03 | 0.00 0.13 | 2.66 2.61", "O1 | -1.95 -0.21 -2.29 | -0.08 0.00 -0.01 | 0.00 0.03 | -1.42 -1.44", "O3 | -2.60 -0.18 0.34 | 0.01 0.03 -0.02 | 0.00 0.00 | -1.41 -1.41", "O4 | -0.62 0.12 3.57 | -0.03 0.05 0.07 | 0.00 0.00 | -1.37 -1.37", "O5 | 0.62 -2.36 -0.42 | 0.04 0.01 -0.01 | 0.00 0.01 | -1.37 -1.37", "O7 | 0.21 -3.01 2.18 | 0.02 -0.02 0.00 | 0.00 0.00 | -1.37 -1.37", "O8 | 0.56 -0.56 -3.95 | 0.02 -0.02 -0.06 | 0.00 0.02 | -1.37 -1.38", "O9 | 3.04 2.42 0.50 | -0.05 -0.02 0.00 | 0.00 0.01 | -1.40 -1.40", "O10 | 3.48 2.51 -2.13 | -0.04 -0.04 0.01 | 0.00 0.00 | -1.40 -1.40", "Hf6 | 2.29 3.50 -3.74 | 0.01 0.00 -0.01 | 0.00 0.01 | 2.79 2.78"]}, "curves_in_HSE06": {"columns": "x | Q in u½Å | the cell's energy in eV above its own minimum, of S_O–v_O(+2) | of S_O–v_O(+1). Brackets mark a point that the curve leaves out, as one charge's electrons are changing their state there or before it, and a dash one that wasn't obtained.", "points": ["-1.64 | -6.84 | 2.610 | –", "-1.22 | -5.08 | 1.408 | –", "-0.81 | -3.36 | 0.606 | –", "-0.39 | -1.64 | 0.142 | (1.045)", "0.00 | 0.00 | 0.000 | 0.680", "0.25 | 1.04 | 0.057 | 0.410", "0.50 | 2.08 | 0.226 | 0.192", "0.75 | 3.12 | 0.508 | 0.050", "1.00 | 4.16 | 0.902 | 0.000", "1.42 | 5.92 | 1.820 | 0.155", "1.82 | 7.59 | 2.990 | 0.614", "2.23 | 9.27 | 4.458 | 1.410", "2.64 | 11.01 | 6.267 | 2.608"]}, "host_crystal": {"primitive_cell_Å": ["5.1136 0.0000 -0.0068", "0.0000 5.1816 0.0000", "-0.8647 0.0000 5.2237"], "supercell_matrix": [[-1, 2, -1], [1, 2, 1], [2, -1, -1]], "nearest_image_Å": 12.4, "means_over_directions_in_r²SCAN": {"optical_permittivity": 4.55, "static_permittivity": 17.6, "mean_longitudinal_optical_phonon_meV": 83}, "masses_of_one_band_and_valley_in_HSE06": {"electron": {"density_of_states": 1.6, "harmonic_mean": 1.3}, "hole": {"density_of_states": 3.1, "harmonic_mean": 2.7}}}, "notes_on_the_results": {"notes_with_values_in_HSE06_unless_they_name_another_method": ["In S_O–v_O(+2), S has left its site.", "This S_O–v_O(+1) lies 0.05 eV above the lowest that was found at that charge. The level between the two charges' lowest states is at 4.30 eV from the valence band's edge.", "In S_O–v_O(+1), S has left its site."]}, "run_times": ["HSE06 relaxation and search for lower electronic states in our DFT code, 3 runs (143 atoms): 28 to 36 s each on one H100.", "HSE06 in our DFT code: both charges' relaxations, the points of both curves, and the searches for lower electronic states (143 atoms): 213 s on one H100.", "HSE06 relaxation of the perfect supercell, and band edges in the primitive cell, in our DFT code (144 atoms): 19 s on one H200.", "HSE06 electron–phonon couplings with the band edges in our DFT code (143 atoms): 158 s on one H100.", "DD-r²SCAN in our DFT code: both charges' relaxations, the points of both curves, and the searches for lower electronic states (143 atoms): 253 s on one H100.", "DD-r²SCAN relaxation of the perfect supercell, and band edges in the primitive cell, in our DFT code (144 atoms): 17 s on one H200.", "HISS in our DFT code: both charges' relaxations, the points of both curves, and the searches for lower electronic states (143 atoms): 256 s on one H100.", "HISS relaxation of the perfect supercell, and band edges in the primitive cell, in our DFT code (144 atoms): 49 s on one H200.", "r²SCAN in our DFT code: both charges' relaxations, the points of both curves, and the searches for lower electronic states (143 atoms): 1,109 s on 32 vCPUs (AMD EPYC 9755).", "r²SCAN relaxation of the perfect supercell, and band edges in the primitive cell, in our DFT code (144 atoms): 20 s on 32 vCPUs (AMD EPYC)."]}